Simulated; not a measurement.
{"material": "amorphous Si₃N₄", "nominal_atomic_percent": {"N": 57.14, "Si": 42.86}, "how_its_cells_were_made": "The learned potential PET-MAD-S 1.6 cooled 6 melts of about 98 atoms (starting temperature 3700 to 4200 K) at 82 to 93 K/ps, with its pressure corrected to DFT's, to 45% of their starting temperature, and then to 300 K in a few ps. VASP, in r²SCAN+rVV10 without spin, then relaxed each glass's atoms and volume at 0 K. Springs kept the hot anions from pairing. So fast a quench leaves more disorder than a real glass has, and the composition may really crystallise or unmix.", "cell": "Number 2 of 6. One cell's values scatter about the glass's.", "atoms_in_the_cell": {"N": 56, "Si": 42}, "structure": {"method": "A learned potential's quench, last relaxed in r²SCAN+rVV10 by our DFT code.", "cubic_cell_side_angstrom": 10.164, "positions_angstrom": {"N": [[6.59, 7.36, 7.27], [0.54, 0.36, 1.94], [3.42, 1.16, 2.86], [5.75, 1.19, 6.82], [6.55, 2.61, 8.97], [9.2, 6.73, 10.11], [8.58, 2.07, 7.42], [7.33, 9.42, 5.59], [4.4, 3.68, 3.19], [3.43, 1.63, 8.33], [9.16, 8.83, 3.45], [0.63, 7.17, 4.85], [9.68, 4.25, 9.06], [6.87, 5.38, 8.99], [8.16, 6.83, 5.18], [5.76, 1.43, 4.23], [4.6, 9.05, 5.06], [1.93, 9.3, 4.06], [3.82, 8.77, 8.48], [1.07, 1.55, 4.39], [2.18, 5.07, 1.87], [9.98, 9.38, 9.61], [10.08, 3.32, 2.58], [3.57, 7.41, 0.94], [3.22, 6.96, 3.67], [4.31, 6.32, 8.47], [1.02, 7.63, 2.06], [5.55, 5.98, 4.93], [7.45, 9.86, 8.42], [4.55, 4.82, 0.41], [6.09, 7.53, 0.2], [7.15, 3.85, 3.42], [6.39, 8.38, 3.14], [3.4, 2.53, 0.71], [2.29, 4.25, 8.96], [7.19, 4.45, 6.6], [4.7, 3.87, 7.66], [1.42, 6.88, 8.74], [6.15, 1.95, 1.58], [9.51, 5.66, 2.6], [9.4, 3.48, 5.07], [4.94, 9.84, 0.91], [5.4, 6.15, 2.53], [3.5, 2.14, 5.58], [1.63, 4.76, 4.55], [1.15, 2.82, 6.87], [9.29, 7.93, 7.37], [7.88, 9.6, 1.19], [0.26, 5.41, 6.8], [8.61, 1.62, 10.08], [0.92, 1.82, 9.51], [8.43, 1.38, 3.3], [2.8, 7.37, 6.26], [2.42, 9.96, 10.01], [7.87, 4.11, 0.88], [2.2, 10.14, 6.66]], "Si": [[4.48, 1.28, 1.41], [4.99, 6.4, 0.96], [7.05, 1.31, 7.92], [5.96, 6.85, 8.76], [7.21, 2.58, 0.38], [2.46, 2.56, 9.41], [0.72, 4.06, 5.83], [0.62, 8.31, 3.64], [9.69, 6.83, 6.07], [8.39, 3.33, 6.34], [3.73, 8.89, 0.1], [0.91, 5.16, 8.43], [9.83, 6.84, 1.5], [6.82, 6.13, 6.01], [4.98, 7.38, 3.9], [1.83, 0.58, 3.18], [2.93, 8.99, 5.5], [2.54, 6.79, 2.1], [3.92, 4.76, 8.94], [6.86, 2.12, 3.17], [6.33, 4.06, 8.08], [10.11, 7.81, 8.9], [0.9, 4.67, 2.95], [5.68, 4.84, 3.55], [5.8, 0.1, 5.39], [6.34, 8.85, 1.42], [9.01, 0.02, 2.4], [1.87, 1.61, 5.96], [8.39, 5.16, 9.78], [8.42, 10.09, 9.81], [3.04, 7.33, 7.94], [2.88, 0.03, 8.26], [0.9, 0.32, 0.24], [7.74, 8.32, 4.28], [3.61, 4.01, 1.62], [4.38, 2.26, 7.07], [9.64, 2.49, 8.88], [2.19, 6.41, 4.95], [9.8, 2.29, 3.88], [4.19, 2.16, 4.03], [8.55, 4.25, 2.43], [7.69, 8.68, 7.14]]}}, "density": {"method": "The volume that VASP's r²SCAN+rVV10 gave after the learned potential's quench.", "known_error": "It was 4% from the measured density (root mean square) in 45 oxide glasses and dense films.", "g_per_cm3": 3.11}, "thermal_conductivity": {"method": "Calculated by the harmonic theory of Allen and Feldman, in r²SCAN+rVV10 without spin, by our plane-wave PAW DFT code. That relaxed the cell's atoms again at its volume, to 0.003 eV/Å, and found its force constants by perturbation theory, at 500 eV and Γ. They were interpolated to 4×4×4 wavevectors, with the long-ranged forces of the Born charges. A mode's diffusivity sums its couplings to the others by the heat flux, and we gave that sum's delta function a Gaussian's standard deviation of 1.9 meV, which is four spacings of the lower half of the modes. The modes have Bose–Einstein statistics, and the structure is frozen at every temperature. Anharmonicity, the long free paths of sound waves, any electrons' heat and a film's interfaces are left out.", "known_error": "It usually reads low, and it failed its check on films. For about 55 bulk oxide glasses at room temperature, it gave a median 0.8 of the measured value, and 0.65 to 1.1 for eight in ten. About a quarter of those were measured as diffusivities, which we multiplied by our own heat capacities. For 19 oxide and nitride films the median was 0.8 too, but that range was 0.5 to 1.6, and it predicted the changes between one laboratory's films no better than assuming none. In–Zn and In–Ga–Zn oxides read 0.45 to 0.75, and no oxide of Hf or Zr could be checked. Other temperatures are nearly unchecked, and the cold values can be much lower still, as Si₃N₄'s was at 100 K.", "cautions": ["Some of these results are doubtful; see the notes after them."], "at_300_k_w_per_m_k": 1.56, "along_x_y_and_z_at_300_k_w_per_m_k": [1.56, 1.61, 1.53], "by_temperature_w_per_m_k": {"100 K": 0.516, "150 K": 0.883, "200 K": 1.18, "250 K": 1.4, "300 K": 1.56, "400 K": 1.79, "500 K": 1.92, "600 K": 2.01}, "notes_on_the_results": {"cautions": ["In this cell, halving or doubling the Gaussian changes the value at 100 K by 20%."]}}, "dielectric_response": {"method": "Perturbation theory in r²SCAN+rVV10 by our DFT code, on a shifted 2×2×2 mesh, with the ions' part from the harmonic modes at Γ. One soft mode can dominate that part in a cell.", "known_error": "These weren't themselves checked against measurements. In 356 oxide cells both constants were a median 2% above those of a method in VASP, whose static constant erred by about 25% against measured oxides. That one was 1.6 to 1.8 times too high for five of nine films with much La or Zr, and only 0.4 to 0.6 of the four highest measured constants, those of Nb₂O₅, SrTa₂O₆, LaLuO₃ and a bismuth borate.", "electronic_dielectric_constant": 4.25, "static_dielectric_constant": 8.67, "mean_born_charges_e": {"N": -2.49, "Si": 3.32}}, "run_times": ["r²SCAN+rVV10 relaxation, perturbation theory with a field and Allen–Feldman sums in our DFT code (98 atoms): 207 s on 16 vCPUs (AMD EPYC)."]}